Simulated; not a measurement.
{"formula": "Ti2VAu", "space_group": "P4/mmm", "property": "a calculation that gave no result", "of": {"calculation": "the spins' linear response", "settings": {"transition": "Néel", "functional": "r2SCAN"}}, "method": {"name": "the spins' linear response, for the crystal as relaxed in r²SCAN", "program": "dft"}, "notes": ["The remaining notes are on the crystal's structure and ground state.", "r²SCAN can give a metal moments that are too large, or that the real one lacks, and can choose the wrong order."], "structure": {"cell": {"a": 3.203, "c": 6.296}, "sites": [["Ti", "2g", 0, 0, 0.2338], ["V", "1c", 0.5, 0.5, 0], ["Au", "1d", 0.5, 0.5, 0.5]], "relaxed_in": "r²SCAN", "starting_structure": "a calculated one from the Alexandria database"}, "ground_state": {"method": "r²SCAN", "program": "dft", "energy_above_hull_meV_per_atom": 40, "magnetic_order": "antiferromagnetic"}, "notes_on_the_results": {"notes": ["The calculation in r²SCAN gave no ordering temperature. The response couldn't be completed, as happens where a moment dies on the finer mesh or the state is unstable, so there are no values."]}, "run_times": {"this_calculation": ["r²SCAN single point (8 atoms, 144 k-points, spin-polarised, light settings): 10 s on 4 vCPUs (Intel Xeon).", "r²SCAN single point with exchange couplings, stopped by an error (8 atoms, 784 k-points, spin-polarised): 96 s on 16 vCPUs (Intel Xeon).", "Together these used 26 vCPU-minutes."]}}